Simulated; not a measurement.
{"formula": "YSc2Rh3", "space_group": "P4/mmm", "property": "optical response and colour of a metal", "method": {"name": "r²SCAN", "program": "dft", "known_error": "In our tests on 21 metals, its reflectance near 633 nm missed the measured one by 4 percentage points in the median, but by 19 to 28 in copper, TiN and AuAl₂, and in an earlier test by 38 in VN."}, "notes": ["The spectrum is that of independent particles, without local fields or spin–orbit coupling. The free electrons' damping isn't calculated, but taken as 0.1 eV. The transitions between bands are smeared by 0.1 eV, and their lifetimes, which would smooth peaks and dips, are left out.", "A reflectance is a flat surface's at normal incidence, and the colour is that of its mirror reflection in daylight. They and ε are means over polarisations. The film is free-standing and has that mean ε, and the sunlight is AM1.5G. The sphere is far smaller than the wavelength, and a value for a range is a mean over photon energy. The dip is the lowest clear local minimum from 390 to 750 nm, and its place is only rough.", "The lowest plasmon is taken as the first energy at which ε₁ rises through zero with an ε₂ under 2, or under 5 if that zero is sharp. The strongest peak of energy loss can lie far higher. Over 8 eV ε₁ often grazes zero, so the plasmon can be many eV wide, and another zero could have counted. Its energy hasn't been tested against measurement."], "structure": {"cell": {"a": 3.256, "c": 9.987}, "sites": [["Y", "1a", 0, 0, 0], ["Sc", "2g", 0, 0, 0.3395], ["Rh", "1d", 0.5, 0.5, 0.5], ["Rh", "2h", 0.5, 0.5, 0.1842]], "relaxed_in": "r²SCAN", "starting_structure": "a calculated one from the Alexandria database"}, "values": {"unscreened_plasma_energy_of_free_electrons_eV": 4.75, "least_unscreened_plasma_energy_over_polarisations_eV": 4.59, "polarisation_of_plasmon_and_onset": "none, as they are those of the mean ε", "lowest_plasmon_eV": 10.94, "interband_onset_eV": null, "reflectance_percent": {"450 nm": 30, "550 nm": 46, "633 nm": 54, "650 nm": 55}, "permittivity_at_633_nm": {"ε1": -4.5, "ε2": 11}, "dip_in_reflectance": {"wavelength_nm": 420, "reflectance_percent": 30}, "interband_ε2": {"0.5 eV": 87, "0.75 eV": 49, "1 eV": 36, "1.25 eV": 22, "1.5 eV": 15, "2 eV": 11, "3 eV": 7.0, "5 eV": 12}, "plasmonic_quality_−ε1/ε2_at_633_nm": 0.4, "colour_CIELAB": {"L*": 73, "a*": 4, "b*": 19, "C*": 19}, "sunlight_absorbed_by_an_opaque_piece_percent": 41, "daylight_through_a_10_nm_film_percent": 44, "width_of_hyperbolic_range_eV": 0.0, "absorption_of_a_small_sphere_in_water_um2_per_um3": {"400 to 700 nm": 23, "700 to 1350 nm": 6.0}, "mean_interband_ε2_from_800_to_2500_nm": 38}, "ground_state": {"method": "r²SCAN", "program": "dft", "energy_above_hull_meV_per_atom": 25, "magnetic_order": "none"}, "notes_on_the_results": {"notes": ["The free electrons' plasma energy is 4.75 eV (4.6 across c and 5.0 along c). The mean ε₁ first rises through zero at 2.43 eV, but with an ε₂ of 7.4 that is too damped to count as a plasmon. The lowest zero that is sharp, or has little loss, is the plasmon at 10.94 eV.", "Up to 8 eV, the mean ε₂ of the transitions between bands has a local peak of 20 at 4.4 eV. It is already over 1 at 0.3 eV, the lowest energy that is looked at, so no onset is given. A clear window, in which it stays under 1 just above the plasmon, is looked for only where the plasmon lies under 5 eV.", "Between 0.5 and 5 eV, a small sphere of it in water absorbs with its most prominent peak at 2.33 eV, where its cross-section for each volume is 30 μm² per μm³ and ε is −1.2 + 7.6i. By 5 eV that cross-section has risen further, to 45. The sphere's plasmon needs ε₁ near −3.5 and a small ε₂."]}, "run_times": {"this_property": ["r²SCAN single point with independent-particle optics (6 atoms, 588 k-points, 147-point k-mesh for the optics, 105 bands, k·p interpolation between the k-points): 77 s on 4 vCPUs (AMD EPYC)."]}}